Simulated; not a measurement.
{"formula": "Ir2CuAl4", "space_group": "R-3m", "property": "vacancy", "of": {"defect": "Al vacancy", "site": ["Al", "6c", 0, 0, 0.3871], "charge": 0}, "method": {"name": "r²SCAN supercell, relaxed in a fixed cell", "program": "dft", "known_error": "In 25 pure metals the vacancy's energy was 0.3 eV from the measured one on average and up to 1.1 eV off; no alloy or metallic compound was checked, and of magnetic compounds only two oxides, whose O vacancies were 0.3 and 0.9 eV too high."}, "notes": ["It is in a supercell of 49 atoms that repeats every 9.3 Å.", "In the compound the chemical potential of Al is at most its element's, and wherever it is lower, the vacancy costs less by as much.", "An element's sites are numbered in the order in which the structure lists them.", "The values leave out spin–orbit coupling."], "structure": {"cell": {"a": 4.211, "c": 19.974}, "sites": [["Ir", "6c", 0, 0, 0.2558], ["Cu", "3a", 0, 0, 0], ["Al", "6c", 0, 0, 0.1305], ["Al", "6c", 0, 0, 0.3871]], "relaxed_in": "r²SCAN", "starting_structure": "a calculated one from the Alexandria database"}, "values": {"formation_energy_with_its_atom_put_in_its_element_eV": 2.01, "the_same_with_no_atom_moved_eV": 2.2, "element_as": "fcc Al (space group Fm-3m)", "change_of_net_moment_muB": 0.0}, "ground_state": {"method": "r²SCAN", "program": "dft", "energy_above_hull_meV_per_atom": 20, "magnetic_order": "none"}, "notes_on_the_results": {"notes": ["Of the sites that DFT relaxed, the cheapest is Al2.", "Relaxing moves the nearest atoms: 4 Ir by 0.07 Å inwards on average; 3 Cu by 0.04 Å inwards; 3 Al by 0.05 Å inwards.", "A learned potential (PET-OMat) gave DFT its first guesses, and found no other low minimum by pushing the atoms around this vacancy. Also relaxed: Al1 from its first guess, 0.32 eV higher (its largest move is Al's 0.19 Å); Al1 from a pushed guess, 0.35 eV higher (its largest move is Ir's 1.52 Å and its shortest new contact is Ir–Ir at 3.21 Å). That comparison is only on the relaxation's coarser k-points."]}, "run_times": {"this_property": ["The learned potential PET-OMat, relaxations of a supercell with a vacancy (48 atoms, 2 defect positions): 31 s on 16 vCPUs (Intel Xeon).", "r²SCAN relaxation in a fixed cell, 4 runs (3×3×3 k-mesh): from 19 s to 24 s (both of those: 48 atoms, 5 steps) on 16 vCPUs (AMD EPYC), summing to 84 s.", "r²SCAN single point, 9 runs (48 atoms): from 14 s (3×3×3 k-mesh) to 59 s (243 k-points) on 16 vCPUs (AMD EPYC), summing to 4.4 min.", "r²SCAN single point, 2 runs (7 atoms): 5 s (189 k-points) and 14 s (1,701 k-points) on 4 vCPUs (AMD EPYC).", "Together these used 1.7 vCPU-hours.", "Its runs, timed or not, include those on the perfect crystal, but not any shared ones behind its element's energy."]}}